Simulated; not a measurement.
{"formula": "C3H9AlCl2OSi", "space_group": "P2_1/c", "property": "band gap", "method": {"name": "HSE06, without phonons or spin–orbit coupling, but for the values that name the coupling", "program": "dft", "known_error": "In our tests on crystals of molecules or rare-gas atoms, HSE06's gap was 2 to 4.6 eV narrower than our G₀W₀'s and 3.8 narrower than one measured band gap, though 0.3 above one edge of absorption."}, "structure": {"cell": {"a": 6.713, "b": 9.236, "c": 14.397, "beta": 105.31}, "sites": [["Al", "4e", 0.0321, 0.0617, 0.4216], ["H", "4e", 0.0404, 0.0274, 0.1494], ["H", "4e", 0.0998, 0.6051, 0.4609], ["H", "4e", 0.1284, 0.6742, 0.3502], ["H", "4e", 0.1895, 0.1178, 0.7672], ["H", "4e", 0.3072, 0.1361, -0.0137], ["H", "4e", 0.3909, 0.2456, 0.7901], ["H", "4e", 0.4216, 0.0791, 0.735], ["H", "4e", 0.4602, 0.0794, 0.0993], ["H", "4e", 0.5069, 0.2497, 0.053], ["Si", "4e", 0.1989, 0.2447, 0.6182], ["C", "4e", 0.0181, 0.6293, 0.3862], ["C", "4e", 0.3113, 0.1644, 0.7387], ["C", "4e", 0.3861, 0.1739, 0.0588], ["O", "4e", 0.0967, 0.0973, 0.5492], ["Cl", "4e", 0.1633, 0.7231, 0.1563], ["Cl", "4e", 0.2848, 0.0032, 0.3689]], "relaxed_in": "r²SCAN+rVV10", "starting_structure": "a measured one from the Crystallography Open Database"}, "values": {"band_gap_eV": 6.93, "gap_type": "direct", "valence_top_at": "Γ", "conduction_bottom_at": "Γ", "least_direct_gap_eV": 6.93, "band_gap_with_spin_orbit_eV": 6.93}, "ground_state": {"method": "r²SCAN+rVV10", "program": "dft", "energy_above_hull_meV_per_atom": 16, "band_gap_eV": 6.03, "magnetic_order": "none"}, "notes_on_the_results": {"notes": ["Spin–orbit coupling doesn't change the gap in r²SCAN on this structure, and so is taken not to change HSE06's.", "The remaining notes are on the crystal's structure and ground state.", "Its volume ends 6% smaller than in the measured structure from which it began. The calculation leaves out thermal and zero-point expansion."]}, "run_times": {"this_property": ["HSE06 single point with band energies (68 atoms, 6 k-points, bands at 6 k-points): 31 s on 32 vCPUs (AMD EPYC).", "r²SCAN single point, 2 runs (68 atoms): 10 s (12 k-points) and 20 s (48 k-points) on 16 vCPUs (AMD EPYC).", "r²SCAN single point with band energies, 2 runs (68 atoms, 12 k-points): 10 s (bands at 5 k-points) and 30 s (bands at 55 k-points) on 16 vCPUs (AMD EPYC).", "r²SCAN+SOC single point with band energies (68 atoms, 12 k-points, with a search for the band edges over many further k-points): 31 s on 16 vCPUs (AMD EPYC).", "Together these used 43 vCPU-minutes.", "Of these, the runs added for a study of the band edges with spin–orbit coupling (methods run: r²SCAN, r²SCAN+SOC) used 27 vCPU-minutes.", "A calculation may also rest on runs that weren't added for it."]}}